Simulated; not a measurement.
{"formula": "Cu3P4S3Br3", "space_group": "Pnma", "property": "point defect", "of": {"defect": "P vacancy", "site": ["P", "4c", 0.3508, 0.25, 0.5622]}, "method": {"name": "DD-RSH-CAM supercell at one k-point, with the atoms held where r²SCAN left them after a search in PBEsol, and corrected for its size", "program": "VASP 6.6.1, with our DFT code for the band gap and the permittivities, and pydefect 0.10.1 for the correction"}, "notes": ["The remaining notes are on the crystal's structure and ground state.", "r²SCAN binds monovalent Cu in halides too weakly against divalent Cu and the metal, by 0.3 to 0.5 eV for each Cu atom in our tests against measurement. So it makes the real CuCl, CuBr and CuI unstable, and halides with less Cu too stable.", "r²SCAN puts Cu's and Ag's filled d levels too high, so such a compound's gap is typically 0.6 to 1.1 eV too narrow, and can close."], "caution": "Some of these results are doubtful; see the notes after them.", "structure": {"cell": {"a": 18.899, "b": 9.852, "c": 6.611}, "sites": [["Cu", "4c", 0.1335, 0.25, -0.0224], ["Cu", "8d", 0.1843, 0.0172, 0.4688], ["P", "4c", 0.0232, 0.25, 0.8982], ["P", "4c", 0.3508, 0.25, 0.5622], ["P", "8d", 0.1147, 0.6345, 0.3373], ["S", "4c", 0.4415, 0.25, 0.3818], ["S", "8d", 0.0086, 0.5856, 0.2837], ["Br", "4c", 0.1566, 0.25, 0.3414], ["Br", "8d", 0.1959, 0.0488, 0.836]], "relaxed_in": "r²SCAN", "starting_structure": "a calculated one from the Materials Project"}, "values": {"host_band_gap_eV": 3.67, "stable_charges": [0, -1], "further_charges_may_be_stable": true, "transition_levels": [{"charges": "0/-1", "above_valence_band_eV": 1.73, "below_conduction_band_eV": 1.94}]}, "ground_state": {"method": "r²SCAN", "program": "our DFT code", "energy_above_hull_meV_per_atom": 14, "magnetic_order": "none"}, "notes_on_the_results": {"notes": ["Charges from +3 to −3 were calculated, in a supercell of 104 atoms whose images lie 11.9 Å apart. There, at one mean-value k-point, away from Γ, VASP relaxed 14 defect structures with PBEsol, and then, with r²SCAN, the best at each charge that the defect held. A relaxation stops, often at its first step in the second functional, once it is predicted to gain under 4 meV more in the first or 8 meV in the second, and that gain is counted. One that runs out of steps may have up to 50 meV left. The size correction (after Kumagai and Oba) uses a static permittivity of 5.8 to 7.4 by axis. Of three sites it is on the one that is lowest at a charge of +1, by 0.14 and 1.61 eV in PBEsol. Its other charges were started only there, and on another site its levels may differ.", "VASP then ran DD-RSH-CAM on two of the defect's structures and on the perfect cell, with the atoms held. Those are the states that were stable in r²SCAN or might become so, and the hybrid hasn't tested any other charge. The valence-band top is the perfect cell's highest level, moved by r²SCAN's step from its k-point to the true top, and the gap of 3.7 eV is DD-RSH-CAM's by our DFT code. DD-RSH-CAM's share of exact exchange falls from 100% at short range to 19% at long range, which is the inverse of the crystal's electronic permittivity, and is half way between at 0.4 Å. In our tests DD-RSH-CAM gives Cu₂O its measured gap, but makes those of CuCl, CuBr and CuI 0.5 to 0.8 eV too wide.", "As the Fermi level rises through the gap, the defect's charge seems to go from 0 to −1. (0/−1) lies 1.73 eV above the valence-band top and 1.94 eV below the conduction-band bottom. No positive state was found to be stable in the gap.", "Counting from the valence-band top, the study from r²SCAN's energies, in HSE06's gap of 2.7 eV, has (0/−1) not settled.", "At a charge of 0, with one unpaired electron and 90% of the atoms' spin on one Cu, its nearest S (at first 2.09 Å away) moves about 0.5 Å outwards, and its 2 nearest P (at first 2.24 Å away) move about 0.2 Å outwards. At a charge of −1, its nearest S (at first 2.09 Å away) moves about 0.4 Å outwards, and its 2 nearest P (at first 2.24 Å away) move about 0.15 Å outwards.", "At a charge of 0, DD-RSH-CAM leaves a force of 1.0 eV/Å, net of any in the perfect cell, on an atom, so that state might gain up to some tenths of an eV by relaxing.", "The study in r²SCAN has these doubts, which the hybrid hasn't tested. A separate search, for the crystal's doping limits, found this defect lower, with a formation energy at the valence-band top of 7.46 eV at a charge of −3, though perhaps on another site. So a stable charge or a level may be missing or wrong here."], "on_the_method": {"known_error": "This sort of defect wasn't checked systematically, but donors' levels deeper than 0.1 eV were 0.4 eV from measured ones on average, and anion vacancies' 0.2 eV."}}, "run_times": {"this_property": ["Our DFT code, r²SCAN DFPT permittivity and Born charges with their ground state (52 atoms, 12 k-points, further k-points of its own for the field's response): 3.5 min on 16 vCPUs (AMD EPYC).", "Our DFT code, RPA@r²SCAN dielectric matrix at one q-point with its ground state (52 atoms, 2 k-points, 5,135 empty bands, 100 eV screening cutoff): 11 min on 16 vCPUs (AMD EPYC).", "Our DFT code, DD-RSH-CAM single point (52 atoms, 4 k-points): 4.8 min on 32 vCPUs (Intel Xeon).", "Our DFT code, DD-RSH-CAM's screened stand-in single point with band energies (52 atoms, 4 k-points, bands at 1 k-point): 8.2 min on 32 vCPUs (Intel Xeon).", "Our DFT code, r²SCAN single point (52 atoms, 8 k-points): 27 s on 4 vCPUs (AMD EPYC).", "Our DFT code, HSE06 single point with band energies (52 atoms, 4 k-points, bands at 1 k-point): 3.5 min on 32 vCPUs (AMD EPYC).", "Our DFT code, r²SCAN single point with band energies (52 atoms, 30 k-points, bands at 4 k-points): 26 s on 16 vCPUs (AMD EPYC).", "Our DFT code, r²SCAN DFPT Γ-point phonons, permittivity and Born charges with their ground state (52 atoms, 12 k-points, further k-points of its own for the field's response): 5.8 min on 16 vCPUs (AMD EPYC).", "pydefect, finite-size charge corrections, 14 runs: 2 to 4 s each on 4 vCPUs (AMD EPYC), summing to 41 s.", "Its runs, timed or not, include those on the perfect crystal, and the semilocal search for the defect's structures."]}}